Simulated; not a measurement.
{"material": "amorphous LaAlO₃", "defect": "interstitial Li", "method": "These results are calculated by density functional theory, in the hybrid HSE06 unless a key names another functional. The film is modelled by 6 periodic cells, with no surface, which were chosen from 8 for a low energy and a wide gap. First the learned potential PET-MAD-S 1.6 quenched them from the melt at about 60 K/ps, with springs to keep hot anions from pairing. r²SCAN then aged each by keeping whichever of over 100 local disturbances lowered it, and r²SCAN+rVV10 relaxed it to zero stress. Plain r²SCAN then relaxed its atoms once more. Each site is a random hollow of a cell. The film only relaxes about the defect, and isn't melted or annealed with it, so an impurity that was there during growth may be bonded otherwise. The search can move the defect by a bond or more, and to another place at each charge. Our plane-wave PAW DFT code relaxed each charge at fixed volume and spin, first in r²SCAN (500 eV) from distorted starts and from the neighbouring charges' structures, and then in HSE06 (450 eV) from the best of those, at the k-point (¼, ¼, ¼), with Γ too for the band edges. Spin–orbit coupling and zero-point motion are left out. Charged cells have Kumagai and Oba's correction, and vertical levels that of Gake et al., both in our own code, with the film's dielectric constants from perturbation theory in r²SCAN, at Γ in one to three of its cells.", "known_error": "In our tests, mostly on vacancies, H and main-group guests in oxides and nitrides, a site's thermodynamic level in HSE06 moved by 0.05 eV in VASP at the same structures (root mean square), by 0.2 in a cell four times as large, and by 0.2 with 60% more starts, which moved a mean of six sites by 0.1. Most hardly moved, and a few by 1 eV or more. Those starts moved HSE06's vertical levels by 0.4 eV, and formation energies in both HSE06 and r²SCAN by 0.2, apart from two sites in Si₃N₄. Where we compared them, HSE06's gaps of such cells lay from about 1.5 eV under measured ones (SiO₂ and AlN) to about 1 over (Nb₂O₅), so whether a level near an edge is in a real film's gap isn't settled.", "check_against_measurements": "In HSE06, eleven vertical levels in amorphous oxides were 0.9 eV from measured absorption, photoemission and detrapping energies (root mean square), which misses our bar of 0.6, though an absorption also has the attraction that these leave out. The error in a change was 1.2 eV, against 2.1 for predicting none. HSE06's thermodynamic levels in two silicate glasses failed against redox potentials in melts: under 80% of pairs were in order, and changes were worse than predicting none. A melt compensates each charge and these cells don't, and the errors follow the defect's charge, by about 1 eV for each unit.", "definitions": "A level is the Fermi level at which two relaxed charges are equal in energy, whatever barrier lies between them. A vertical level keeps the atoms of its first charge, and has no attraction between electron and hole. Each method's edges are its own highest filled and lowest empty levels of the same cell with nothing added. They can be tail states, and they and the film's own traps can lie on the miscoordinated atoms that a fast quench leaves. U is the level at which a charge gains an electron less that at which it loses one. It is given only at sites where every carrier is on or beside the defect, and the spin on the Li changes in both steps with no bond between anions made or broken, so its mean needn't be the difference of the mean levels. A carrier counts as spread if under about half of it lies in a sphere of 15 atoms' volume. So small a cell can't hold a shallow, hydrogen-like state. A state with no unpaired electron is spin-restricted. Each method has its own state of each charge, which is the lowest that it found, except that one with a spread carrier has to be 0.7 eV lower to count, and one with a carrier trapped elsewhere 0.5 eV. Charges that weren't tried can be lower, as the film itself can trap further carriers. A bond is any contact within 0.45 Å of the covalent radii's sum that no third atom bridges at over 80°. Formation energies have the Fermi level at the method's own valence edge, and exchange atoms with bcc Li. They leave out what the glass itself gained, where undoing the defect shows a gain. If the Li held all the change, its formal valence would be the charge. An atom's spin or share is that in its Voronoi cell.", "charges_tried": ["+1", "0"], "site": "6 of 6", "place_angstrom": [3.02, 4.85, 0.44], "the_host_cells_atoms_by_number_of_bonds_in_r2scan": {"Al": {"4": 16, "5": 5}, "La": {"6": 9, "7": 7, "8": 5}, "O": {"3": 21, "4": 41, "5": 1}}, "structure_before_relaxing_made_from_the_r2scan_host": {"lattice_angstrom": [[11.279, -0.109, -0.594], [-0.114, 11.239, 0.121], [-0.589, 0.108, 11.997]], "positions_angstrom": {"Al1": [9.94, 8.57, 10.46], "Al2": [1.31, 3.86, 5.98], "Al3": [10.45, 3.43, 3.3], "Al4": [5.85, 9.24, 1.19], "Al5": [0.14, 8.69, 5.21], "Al6": [9.59, 3.07, 6.33], "Al7": [3.1, 6.09, 8.29], "Al8": [7.46, 5.96, 12.18], "Al9": [9.51, 1.26, 1.74], "Al10": [6.97, 2.63, 9.95], "Al11": [7.73, 1.95, 4.01], "Al12": [1.02, 6.56, 10.64], "Al13": [4.09, 8.03, -1.28], "Al14": [3.2, 5.83, 5.51], "Al15": [5.57, 4.39, 4.13], "Al16": [6.9, 6.48, 2.33], "Al17": [8.65, 10.23, 0.07], "Al18": [3.39, 0.26, 1.31], "Al19": [0.38, 6.06, 7.49], "Al20": [2.9, 1.43, 7.67], "Al21": [5.07, 5.32, 10.15], "La22": [3.29, 6.24, 1.86], "La23": [3.0, 9.24, 7.44], "La24": [2.47, 3.36, 10.62], "La25": [6.49, 8.39, 9.4], "La26": [5.67, 3.47, 7.23], "La27": [9.36, 8.52, 7.25], "La28": [5.06, 0.09, 10.19], "La29": [9.08, 5.77, 5.07], "La30": [-0.38, 6.76, 2.0], "La31": [3.41, 9.26, 3.7], "La32": [6.19, -0.03, 6.46], "La33": [8.96, 0.56, 8.91], "La34": [5.91, 2.95, 1.12], "La35": [8.55, 9.72, 3.63], "La36": [10.47, 3.39, 11.4], "La37": [0.28, 0.66, 5.88], "La38": [0.44, 10.24, 2.09], "La39": [1.14, 11.13, 10.22], "La40": [2.35, 2.95, 2.93], "La41": [5.87, 7.34, 5.69], "La42": [8.49, 5.42, 9.06], "O43": [10.05, 6.24, 7.57], "O44": [7.8, 10.11, 7.71], "O45": [4.28, 4.52, 11.52], "O46": [10.02, 9.05, 0.05], "O47": [1.57, 4.68, 1.62], "O48": [5.45, 8.87, -0.49], "O49": [0.56, 2.77, 4.67], "O50": [4.42, 1.54, 6.82], "O51": [6.34, 4.17, 9.41], "O52": [10.55, 2.68, 1.72], "O53": [10.29, 0.15, 2.89], "O54": [5.69, 7.78, 2.22], "O55": [6.78, 5.72, 3.92], "O56": [6.08, 1.93, 11.24], "O57": [4.24, 6.98, 9.54], "O58": [7.68, 0.33, 4.65], "O59": [6.68, 1.51, 8.58], "O60": [2.32, 4.55, 4.65], "O61": [10.34, 9.75, 5.46], "O62": [2.46, 0.36, 2.83], "O63": [4.8, 9.48, 5.58], "O64": [2.11, 10.65, 0.44], "O65": [2.74, 9.44, 9.84], "O66": [7.03, 6.85, 7.61], "O67": [8.15, 7.94, 5.11], "O68": [3.2, 1.43, 9.42], "O69": [1.76, 11.21, 7.68], "O70": [3.74, 1.91, 0.81], "O71": [6.9, 5.05, 1.28], "O72": [7.93, 1.84, 2.27], "O73": [5.0, 10.03, 8.38], "O74": [-0.17, 7.5, 11.46], "O75": [1.76, 8.05, 2.31], "O76": [3.71, 7.02, 6.89], "O77": [9.73, 0.44, 0.22], "O78": [6.35, 2.88, 4.53], "O79": [10.95, 4.28, 6.1], "O80": [9.6, 5.23, -0.3], "O81": [10.29, 5.15, 3.21], "O82": [9.19, 2.9, 4.52], "O83": [7.48, 9.91, 1.35], "O84": [4.47, 4.18, 2.79], "O85": [6.51, 6.32, 10.75], "O86": [10.36, 9.87, 9.31], "O87": [1.48, 6.78, 8.87], "O88": [7.29, 10.44, 10.52], "O89": [0.49, 1.96, 10.84], "O90": [10.61, 8.47, 3.05], "O91": [1.66, 9.57, 5.23], "O92": [8.7, 2.83, 9.94], "O93": [10.01, 1.5, 6.92], "O94": [2.48, 7.03, 11.57], "O95": [4.65, 10.42, 1.75], "O96": [8.7, 7.77, 9.56], "O97": [3.88, 4.6, 8.82], "O98": [0.07, 7.25, 6.17], "O99": [4.83, 4.97, 5.63], "O100": [0.63, 4.86, 10.64], "O101": [8.22, 4.0, 6.88], "O102": [8.39, 7.03, 1.53], "O103": [3.68, 6.97, 4.21], "O104": [1.99, 5.31, 6.94], "O105": [1.78, 2.51, 6.96], "Li106": [3.02, 4.85, 0.44]}}, "gap_in_hse06_ev": 5.2, "gap_in_r2scan_ev": 4.15, "levels": [{"charges": "+1/0", "above_valence_edge_in_hse06_ev": 4.65, "below_conduction_edge_in_hse06_ev": 0.55, "above_valence_edge_in_r2scan_ev": 3.91}], "states_in_hse06": [{"charge": "+1", "unpaired_electrons": 0, "lowest_of_the_charges_tried_at_fermi_levels": "below 4.65 eV", "formation_energy_in_r2scan_ev": -3.08, "correction_included_in_hse06_ev": 0.17, "bonds_of_the_added_Li": "O at 1.88, O at 1.93, O at 1.99, O at 2.28 Å", "other_minima": [{"uncorrected_energy_over_this_in_hse06_ev": 0.2, "unpaired_electrons": 0}], "unpaired_electrons_tried_in_either_method": [0], "starts": {"HSE06": 2, "r²SCAN": 10}, "largest_force_ev_per_angstrom": 0.036, "relaxed_positions_of_atoms_that_moved_over_0.15_angstrom": {"Al2": [1.23, 3.85, 6.16], "Al6": [9.48, 3.03, 6.23], "Al14": [3.4, 5.88, 5.37], "Al15": [5.7, 4.46, 4.05], "Al18": [3.35, 0.3, 1.46], "Al19": [0.33, 6.16, 7.64], "Al20": [2.96, 1.26, 7.55], "Al21": [5.01, 5.23, 10.04], "La22": [3.36, 6.53, 1.98], "La24": [2.05, 3.41, 9.51], "La31": [3.41, 9.43, 3.85], "La34": [5.77, 3.0, 0.95], "La40": [2.46, 3.09, 3.03], "O45": [3.97, 4.4, 11.23], "O47": [1.79, 4.79, 1.65], "O50": [4.42, 1.48, 6.68], "O55": [6.91, 5.75, 3.84], "O60": [2.29, 4.65, 4.97], "O62": [2.43, 0.26, 2.98], "O64": [2.02, 10.92, 0.49], "O70": [3.72, 1.98, 1.25], "O71": [6.79, 5.08, 1.16], "O75": [1.79, 8.21, 2.39], "O76": [3.45, 6.93, 6.79], "O79": [10.81, 4.23, 6.02], "O84": [4.48, 4.37, 2.81], "O87": [1.46, 7.01, 8.93], "O89": [0.34, 2.05, 10.41], "O97": [4.03, 4.68, 8.56], "O99": [4.99, 5.05, 5.57], "O100": [0.8, 4.94, 10.78], "O103": [3.83, 7.07, 4.18], "O104": [1.69, 5.03, 7.56], "O105": [1.79, 2.48, 7.13], "Li106": [2.88, 4.7, -0.01]}}, {"charge": "0", "unpaired_electrons": 1, "carriers": "on or beside the defect", "lowest_of_the_charges_tried_at_fermi_levels": "above 4.65 eV", "formation_energy_in_r2scan_ev": 0.83, "bonds_of_the_added_Li": "O at 1.97, O at 2.00, O at 2.06, O at 2.10 Å", "atoms_with_most_spin": [{"atom": "La40", "spin": 0.21, "from_the_added_atom_angstrom": 3.3, "bonds": "O at 2.35, O at 2.37, O at 2.38, O at 2.44, O at 2.48 Å"}, {"atom": "Li106", "spin": 0.15}, {"atom": "La36", "spin": 0.14, "from_the_added_atom_angstrom": 3.3, "bonds": "O at 2.37, O at 2.39, O at 2.44, O at 2.46, O at 2.48, O at 2.81 Å"}], "other_minima": [{"uncorrected_energy_over_this_in_hse06_ev": 0.13, "unpaired_electrons": 1}], "unpaired_electrons_tried_in_either_method": [1], "starts": {"HSE06": 3, "r²SCAN": 22}, "largest_force_ev_per_angstrom": 0.025, "relaxed_positions_of_atoms_that_moved_over_0.15_angstrom": {"Al4": [5.79, 8.98, 1.28], "Al5": [-0.04, 8.74, 5.12], "Al8": [7.44, 5.68, 12.07], "Al10": [7.14, 2.65, 9.88], "Al13": [4.09, 7.9, -1.16], "Al14": [3.16, 6.02, 5.54], "Al16": [6.86, 6.21, 2.16], "Al17": [8.58, 10.08, 0.17], "Al18": [3.64, 0.04, 1.39], "Al20": [3.06, 1.31, 7.28], "Al21": [5.04, 5.16, 10.06], "La22": [3.11, 6.67, 2.22], "La23": [3.09, 9.25, 7.77], "La24": [2.24, 3.19, 9.65], "La25": [6.49, 8.32, 9.55], "La26": [5.82, 3.59, 7.08], "La28": [5.22, 0.19, 10.3], "La29": [9.11, 5.87, 4.96], "La30": [-0.51, 6.66, 1.91], "La31": [3.4, 9.93, 4.23], "La32": [6.36, 0.01, 6.69], "La33": [9.27, 0.67, 8.9], "La34": [5.68, 2.78, 0.93], "La35": [8.38, 9.79, 3.76], "La36": [10.63, 3.34, 11.38], "La37": [0.2, 0.66, 5.72], "La38": [0.22, 10.09, 2.26], "La39": [1.31, 11.08, 10.72], "La40": [2.4, 3.14, 2.93], "O44": [7.99, 10.19, 7.83], "O45": [4.02, 4.21, 11.19], "O46": [9.96, 8.91, 0.09], "O47": [1.58, 4.92, 1.63], "O50": [4.64, 1.69, 6.74], "O53": [10.14, 0.21, 3.03], "O54": [5.61, 7.4, 2.03], "O56": [6.35, 2.03, 11.26], "O58": [7.6, 0.43, 4.74], "O59": [6.86, 1.5, 8.58], "O60": [2.27, 4.77, 4.64], "O62": [3.34, 0.89, 2.9], "O63": [4.99, 9.56, 5.75], "O64": [1.98, 10.7, 0.94], "O65": [2.58, 9.24, 10.0], "O67": [8.11, 8.0, 5.25], "O68": [3.06, 1.02, 9.05], "O69": [2.29, 11.12, 6.62], "O70": [4.42, 0.8, 0.05], "O71": [6.9, 4.74, 1.15], "O73": [5.05, 9.95, 8.54], "O75": [1.33, 8.01, 2.28], "O77": [9.67, 0.27, 0.38], "O80": [9.61, 5.06, -0.45], "O83": [7.39, 9.72, 1.46], "O85": [6.45, 6.16, 10.72], "O86": [10.54, 9.9, 9.48], "O88": [7.24, 10.34, 10.63], "O89": [0.29, 1.84, 10.36], "O90": [10.2, 8.31, 3.15], "O91": [1.12, 9.9, 4.51], "O92": [8.87, 2.88, 9.86], "O94": [2.49, 6.88, 11.7], "O95": [4.49, 9.88, 2.08], "O97": [3.99, 4.62, 8.59], "O98": [0.23, 7.39, 6.18], "O99": [4.8, 5.14, 5.52], "O100": [0.89, 4.77, 10.72], "O102": [8.32, 6.77, 1.36], "O103": [3.5, 7.38, 4.41], "O105": [1.91, 2.6, 7.04], "Li106": [2.96, 4.75, 0.06]}}]}